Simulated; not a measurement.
{"formula": "LaY2RhAl3Si2", "space_group": "Amm2", "property": "optical response and colour of a metal", "method": {"name": "r²SCAN", "program": "dft", "known_error": "In our tests on 21 metals, its reflectance near 633 nm missed the measured one by 4 percentage points in the median, but by 19 to 28 in copper, TiN and AuAl₂, and in an earlier test by 38 in VN."}, "notes": ["The spectrum is that of independent particles, without local fields or spin–orbit coupling. The free electrons' damping isn't calculated, but taken as 0.1 eV. The transitions between bands are smeared by 0.1 eV, and their lifetimes, which would smooth peaks and dips, are left out.", "A reflectance is a flat surface's at normal incidence, and the colour is that of its mirror reflection in daylight. They and ε are means over polarisations. The film is free-standing and has that mean ε, and the sunlight is AM1.5G. The sphere is far smaller than the wavelength, and a value for a range is a mean over photon energy.", "r²SCAN misplaces the f levels of La, so the transitions from or to them are unreliable.", "The lowest plasmon is taken as the first energy at which ε₁ rises through zero with an ε₂ under 2, or under 5 if that zero is sharp. The strongest peak of energy loss can lie far higher. Over 8 eV ε₁ often grazes zero, so the plasmon can be many eV wide, and another zero could have counted. Its energy hasn't been tested against measurement."], "values": {"unscreened_plasma_energy_of_free_electrons_eV": 2.65, "least_unscreened_plasma_energy_over_polarisations_eV": 2.45, "polarisation_of_plasmon_and_onset": "along a", "lowest_plasmon_eV": 14.72, "interband_onset_eV": null, "reflectance_percent": {"450 nm": 51, "550 nm": 51, "633 nm": 51, "650 nm": 51}, "permittivity_at_633_nm": {"ε1": 10, "ε2": 21}, "interband_ε2": {"0.5 eV": 15, "0.75 eV": 13, "1 eV": 19, "1.25 eV": 20, "1.5 eV": 22, "2 eV": 21, "3 eV": 16, "5 eV": 9.2}, "colour_CIELAB": {"L*": 77, "a*": -1, "b*": 0, "C*": 1}, "sunlight_absorbed_by_an_opaque_piece_percent": 50, "daylight_through_a_10_nm_film_percent": 19, "width_of_hyperbolic_range_eV": 0.0, "absorption_of_a_small_sphere_in_water_um2_per_um3": {"400 to 700 nm": 11, "700 to 1350 nm": 3.7}, "mean_interband_ε2_from_800_to_2500_nm": 18}, "structure": {"cell": {"a": 4.291, "b": 12.199, "c": 6.966}, "sites": [["La", "2a", 0, 0, 0], ["Y", "4d", 0, 0.2067, 0.3789], ["Rh", "2a", 0, 0, 0.5734], ["Al", "2b", 0.5, 0, 0.3576], ["Al", "4e", 0.5, 0.1172, 0.6945], ["Si", "4e", 0.5, 0.1728, 0.0835]], "relaxed_in": "r²SCAN", "starting_structure": "a calculated one from the Open Quantum Materials Database"}, "ground_state": {"method": "r²SCAN", "program": "dft", "energy_above_hull_meV_per_atom": 31, "magnetic_order": "none"}, "notes_on_the_results": {"notes": ["The free electrons' plasma energy is 2.65 eV (3.0 along a, 2.5 along b and 2.4 along c). The plasmon is given for light polarised along a, where the crystal conducts best. That polarisation's ε₁ first rises through zero at 0.58 eV, but with an ε₂ of 8.8 that is too damped to count as a plasmon. The lowest zero that is sharp, or has little loss, is the plasmon at 14.72 eV.", "Up to 8 eV, the mean ε₂ of the transitions between bands has a local peak of 24 at 2.3 eV. For light polarised along a, the ε₂ of the transitions between bands is already over 1 at 0.3 eV, the lowest energy that is looked at, so no onset is given. A clear window, in which it stays under 1 just above the plasmon, is looked for only where the plasmon lies under 5 eV.", "At 633 nm, depending on the polarisation, it reflects 52% along a, 52% along b and 49% along c, a contrast of 3 points.", "The absorption of a small sphere of it in water has no strong, clear peak between 0.5 and 5 eV, but rises to 58 μm² per μm³ by 5 eV. The sphere's plasmon needs ε₁ near −3.5 and a small ε₂.", "From 2.57 eV to 3.06 eV, ε₁ is negative for one polarisation and positive for another, and that is the widest of several such stretches. But to count as hyperbolic it has to be larger in size than ε₂ in both, and no such range is 0.05 eV wide. Within that stretch it comes nearest at 2.88 eV, where ε is 9.2 + 16i along a, −2.8 + 18i along b and −0.46 + 17i along c."]}, "run_times": {"this_property": ["r²SCAN single point with independent-particle optics (9 atoms, 320 k-points, 160-point k-mesh for the optics, 115 bands, k·p interpolation between the k-points): 93 s on 4 vCPUs (AMD EPYC)."]}}